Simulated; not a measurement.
{"formula": "BiTiS3", "space_group": "Pnma", "property": "relaxed structure and formation energy", "method": {"name": "r²SCAN+rVV10", "program": "dft", "known_error": "On compounds with a large volume per atom in our tests, it missed measured formation enthalpies by 0.06 eV per atom and volumes by 1.7% on average. Its competing phases and elements may have used one too. Put on one zero, their energies agreed within 0.13 meV per atom in nine of ten, but about one magnetic run in fifty ended in another state."}, "notes": ["A learned potential took the relaxation's first steps, and DFT finished it. No distortion of lower symmetry was looked for, except any that an order of spins or orbitals brings, so the crystal may be unstable against one.", "The values with spin–orbit coupling rest on a further run, with no atom moved and the spins started along c. All the others leave it out. In our tests on four compounds of Pb, formation energies lay 0.12 eV per atom below measured enthalpies on average without the coupling, and 0.03 below with it.", "The hull is built from a list of measured and predicted phases of these elements, in the same method. Most of those were relaxed by a learned potential and then loosely by DFT, which in a few left the potential's cell as it was.", "In our tests the cohesive energies of 22 transition metals missed by 0.4 eV per atom on average, and a compound carries its elements' errors in proportion.", "Without spin–orbit coupling, which lowers free atoms of Tl, Pb, Bi and Po, the cohesive energy is too high.", "A label such as S1 counts that element's sites, in the structure's order.", "Our list of phases has no other structure of this formula, so none was compared.", "Without a U, r²SCAN+rVV10 can turn an insulating sulfide or selenide with moments into a metal, as r²SCAN did GaV₄S₈ in our tests, though most such metals had no gap in HSE06 either.", "r²SCAN+rVV10 can give a metal moments that are too large, or that the real one lacks, and can choose the wrong order."], "caution": "Some of these results are doubtful; see the notes after them.", "structure": {"cell": {"a": 8.617, "b": 3.69, "c": 13.429}, "sites": [["Bi", "4c", 0.0094, 0.25, 0.1583], ["Ti", "4c", 0.1378, 0.25, 0.5412], ["S", "4c", 0.0083, 0.25, 0.3846], ["S", "4c", 0.1722, 0.25, 0.9879], ["S", "4c", 0.2869, 0.25, 0.7045]], "relaxed_in": "r²SCAN+rVV10", "before_relaxation": {"source": "a calculated one from the Alexandria database", "space_group": "Pnma", "cell": {"a": 8.767, "b": 3.703, "c": 13.545}, "sites": [["Bi", "4c", 0.0132, 0.25, 0.1566], ["Ti", "4c", 0.1371, 0.25, 0.5402], ["S", "4c", 0.0064, 0.25, 0.3853], ["S", "4c", 0.1744, 0.25, 0.9866], ["S", "4c", 0.2836, 0.25, 0.7024]]}}, "values": {"formation_energy_eV_per_atom": -1.026, "energy_above_hull_meV_per_atom": 36, "cohesive_energy_eV_per_atom": 4.36, "band_gap_eV": 0.0, "states_at_fermi_level_per_eV_per_atom": 0.21, "unenhanced_sommerfeld_coefficient_mJ_per_K2_per_mol_of_atoms": 0.49, "density_g_per_cm3": 5.49, "volume_Å3_per_atom": 21.35, "magnetic_order": "ferromagnetic", "kind_of_order_is_decided_in_this_method": false, "net_moment_μB_per_formula_unit": 1.0, "formation_energy_with_spin_orbit_eV_per_atom": -0.974, "band_gap_with_spin_orbit_eV": 0.0, "states_at_fermi_level_with_spin_orbit_per_eV_per_atom": 0.24, "dimensions_of_bonding": 3, "is_polar": false, "nearest_neighbours_Å": {"Ti–S": 2.38, "Bi–S": 2.62}, "neighbours": {"Bi": "6 S (3 at 2.62 to 2.68 and 3 at 3.04 to 3.12 Å) [2 more S at 3.65 Å]", "Ti": "6 S at 2.38 to 2.57 Å and 2 Ti at 3.20 Å [TiS₆ octahedron, angles 84 to 98°]", "S1": "3 Ti (1 at 2.38 and 2 at 2.45 Å) and 1 Bi at 3.04 Å", "S2": "2 Ti at 2.57 Å and 3 Bi (1 at 2.68 and 2 at 3.12 Å)", "S3": "1 Ti at 2.54 Å and 2 Bi at 2.62 Å"}, "shortest_distances_of_other_pairs_Å": {"Bi–Bi": 3.69, "Bi–Ti": 3.89}, "lowest_mixture_of_other_formulas": [{"formula": "Ti7S12", "space_group": "P-1", "share_of_atoms": 0.543, "formation_energy_eV_per_atom": -1.599, "structure_is_from": "the Materials Project"}, {"formula": "Bi2S3", "space_group": "Pnma", "share_of_atoms": 0.429, "formation_energy_eV_per_atom": -0.454, "structure_is_from": "the Materials Project"}, {"formula": "Bi", "share_of_atoms": 0.029}], "energy_above_that_mixture_meV_per_atom": 36}, "notes_on_the_results": {"notes": ["The states at the Fermi level are averaged over about 0.1 eV. Its bands overlap so little that this average may be what gives it most of them, so they and the Sommerfeld coefficient are only rough.", "Through its 6 S, Bi shares edges with 4 Bi and 3 Ti, and corners with 5 Ti. Through its 6 S, Ti shares edges with 3 Bi and 4 Ti, and corners with 5 Bi.", "The formation energy is relative to rhombohedral Bi, ω-Ti (lower in r²SCAN+rVV10 than its usual form) and orthorhombic S₈.", "The magnetic order is undecided, since the lowest states are too close to rank with confidence.", "It has no gap, as the valence and conduction bands overlap, by at least 0.19 eV.", "With spin–orbit coupling it has no gap, as the valence and conduction bands, of both spins together, overlap by at least 0.21 eV. Without it there is none, as they overlap by at least 0.19 eV. The two overlaps come from different k-points, so a change in them needn't all be the coupling's."]}, "run_times": {"relaxation_and_ground_state": ["The learned potential PET-MAD, first guess at the structure, which DFT may not use (20 atoms): 13 s on 4 vCPUs (AMD EPYC).", "r²SCAN+rVV10 single point (20 atoms, 20 k-points, spin-polarised): 26 s on 4 vCPUs (Intel Xeon).", "r²SCAN+rVV10 single point, 12 runs (light settings): from 10 s (20 atoms, 165 k-points) to 37 s (40 atoms, 72 k-points, spin-polarised) on 16 vCPUs (AMD EPYC), summing to 4.5 min.", "r²SCAN+rVV10 relaxation, 4 runs (spin-polarised): from 36 s (20 atoms, 220 k-points, 2 steps) to 98 s (40 atoms, 112 k-points, 5 steps) on 16 vCPUs (AMD EPYC), summing to 3.6 min.", "r²SCAN+rVV10 single point, 3 runs (20 atoms, 165 k-points, spin-polarised, light settings): 87 s to 3.6 min each on 16 vCPUs (AMD EPYC), summing to 8.6 min.", "r²SCAN+rVV10 single point with band energies, 3 runs (20 atoms, 224 k-points, spin-polarised): from 31 s (bands at 16 k-points) to 61 s (bands at 132 k-points) on 16 vCPUs (AMD EPYC), summing to 2.1 min.", "r²SCAN+rVV10 single point with density of states (20 atoms, 48 k-points, 384-point k-mesh for the density of states, spin-polarised): 33 s on 16 vCPUs (AMD EPYC).", "r²SCAN+rVV10+SOC single point with density of states (20 atoms, 48 k-points, 384-point k-mesh for the density of states): 7.7 min on 16 vCPUs (AMD EPYC).", "r²SCAN+rVV10+SOC single point with band energies (20 atoms, 48 k-points, bands at 20 k-points): 4.3 min on 16 vCPUs (AMD EPYC).", "Together these used 8.4 vCPU-hours."]}}